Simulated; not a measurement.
{"formula": "Ba2YBiO6", "space_group": "C2/m", "property": "large polarons", "method": {"name": "r²SCAN, by Fröhlich's model and Feynman's solution of it, from the band masses, the Born charges and the vibrations at Γ", "program": "dft", "known_error": "In our tests on six simple semiconductors and halides, the electrons' coupling lay within 20% of the value that follows from measurements in five (listed by Devreese, arXiv:cond-mat/0004497) and was half of it in CuCl (whose measured phonon we took from memory), and holes, edges of d or f bands and compounds of Pb, Bi or Po weren't tested."}, "notes": ["Spin–orbit coupling is left out. Where an edge is made of the levels of Bi, other than s levels, it can change that carrier's mass severalfold, and the other values change with the mass.", "Masses are in electron masses, at the polar phonons' energy from each band edge, and α is the Fröhlich coupling. The model leaves out short-range forces, which can trap a carrier whatever its α.", "Here k is in the reciprocal vectors of the cell that is given.", "The remaining notes are on the crystal's structure and ground state.", "The gap in r²SCAN is typically 20 to 30% too narrow, by our tests."], "caution": "Some of these results are doubtful; see the notes after them.", "structure": {"cell": {"a": 10.509, "b": 6.069, "c": 6.102, "beta": 125.39}, "sites": [["Ba", "4i", 0.2494, 0, 0.7468], ["Y", "2a", 0, 0, 0], ["Bi", "2d", 0, 0.5, 0.5], ["O", "4i", 0.2578, 0, 0.2054], ["O", "8j", 0.0277, 0.2566, 0.286]], "relaxed_in": "r²SCAN", "starting_structure": "a guess, made by putting other elements into another crystal's structure, and relaxing or resizing it with learned potentials"}, "values": {"electron_frohlich_coupling": 2.19, "electron_polaron_binding_meV": 119, "electron_polaron_mass_m_e": 0.78, "hole_frohlich_coupling": null, "hole_polaron_binding_meV": null, "hole_polaron_mass_m_e": null, "mean_longitudinal_polar_phonon_meV": 53}, "ground_state": {"method": "r²SCAN", "program": "dft", "energy_above_hull_meV_per_atom": 0, "magnetic_order": "none"}, "notes_on_the_results": {"notes": ["ε∞ is 4.36 and ε₀ is 22.9, and 1/ε∞ − 1/ε₀, as a mean over directions, is 0.186. The longitudinal polar modes that screen most lie between 30 and 81 meV.", "Electrons, at the zone-boundary point k = (1, 0, 0): the conductivity mass is 0.51, and α uses ⟨√m⟩² = 0.51. Summed over the polar modes, α is 2.19, and with a mean phonon of 53 meV the length √(ħ/2mω) is 11.9 Å. The polaron is bound by 119 meV, and its mass is 0.78. Another valley at the zone-boundary point k = (0.5, 0.5, −0.5), 0.09 eV further from the gap, is left out.", "Holes, at the zone-boundary point k = (0.5, 0.5, −0.5): the conductivity mass is 3.3, and α uses ⟨√m⟩² = 3.7. Summed over the polar modes, α is 5.93, and with a mean phonon of 53 meV the length √(ħ/2mω) is 4.4 Å. The polaron is bound by 349 meV, and its mass is 48. With the band's anisotropy, the coupling is taken to add to the polaron's mass as α = 7.03 would in a round band. By direction and band, the masses run from about 2.2 to 11 or more, so one mass stands for them only roughly. The polaron's binding and mass are unsure, since so strongly coupled a carrier may well trap itself and hop, which a large polaron's model doesn't describe. None of these numbers for the holes counts as a value, since in r²SCAN another valley at the zone-boundary point k = (1, 0, 0), or a flat stretch of the band, lies within 0.05 eV of their edge, and the model leaves that out."]}, "run_times": {"this_property": ["r²SCAN DFPT Γ-point phonons, permittivity and Born charges with their ground state (10 atoms, 105 k-points, further k-points of its own for the field's response): 35 s on 16 vCPUs (Intel Xeon).", "r²SCAN single point with band energies, 7 runs (10 atoms, 4×4×4 k-mesh): from 10 s (bands at 6 k-points) to 17 s (bands at 105 k-points) on 4 vCPUs (Intel Xeon), summing to 86 s.", "r²SCAN single point with band energies (10 atoms, 4×4×4 k-mesh, bands at 189 k-points): 7 s on 16 vCPUs (Intel Xeon).", "Together these used 17 vCPU-minutes."]}}